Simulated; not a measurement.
{"formula": "Sr2Bi", "space_group": "I4/mmm", "property": "surface energy and work function", "of": {"face": "(1 0 3)", "termination": "half a plane of Sr, with Sr at 0.12 Å and Bi at 1.57 Å beneath it as cut"}, "method": {"name": "r²SCAN+rVV10 on a slab", "program": "dft", "known_error": "In our r²SCAN tests, work functions were 0.2 eV too low on average and up to 0.7 (37 faces of 16 crystals), and five elements' mean surface energies within 21% of measurement; compounds' are untested."}, "notes": ["The surface stress is rough: in our test on one face of a metal, it went from 0.8 to 1.9 N/m with the mesh and the thickness.", "The cut leaves half of one plane on each side, and a face that ends in a whole plane can have very different values.", "The cut breaks 16.7 Sr–Sr (3.59 to 4.08 Å) and 13.3 Sr–Bi (3.52 to 3.67 Å) bonds per nm², for the two new faces together.", "The slab is bare and stoichiometric. A learned potential (PET-OMat) chose its cut and starting positions, from which r²SCAN+rVV10 relaxed it. A reconstruction may have been missed, and no other thickness was tried.", "The values leave out spin–orbit coupling."], "values": {"surface_energy_J_per_m2": 0.68, "work_function_eV": 2.42, "tensile_surface_stress_averaged_over_directions_N_per_m": 0.5, "outer_atoms_move_out_from_slab_middle_A": {"Sr": 0.52}}, "structure": {"cell": {"a": 5.083, "c": 17.989}, "sites": [["Sr", "4c", 0, 0.5, 0], ["Sr", "4e", 0, 0, 0.1771], ["Bi", "4e", 0, 0, 0.3646]], "relaxed_in": "r²SCAN+rVV10", "starting_structure": "a calculated one from the Materials Project", "slab": {"atoms": 48, "thickness_A": 15.5, "surface_cell": {"a": 5.08, "b": 23.58, "gamma": 90.0}}}, "ground_state": {"method": "r²SCAN+rVV10", "program": "dft", "energy_above_hull_meV_per_atom": 25, "magnetic_order": "none"}, "notes_on_the_results": {"notes": ["Another cut of this face gives 0.69 J/m², as the mean of its two sides."]}, "run_times": {"this_property": ["The learned potential PET-OMat, first guess at the structure, which DFT may not use (6 atoms): 9 s on 4 vCPUs (Intel Xeon).", "The learned potential PET-OMat, screening and relaxations of candidate slabs, 4 runs (at most 112 atoms): from 21 s (1 face) to 2.2 min (12 faces) on 16 vCPUs, summing to 4.1 min.", "r²SCAN+rVV10 relaxation in a fixed cell, 5 runs (cell with vacuum): from 11 s (12 atoms, 64 k-points, 4 steps) to 2.2 min (48 atoms, 16 k-points, 5 steps) on 16 vCPUs (AMD EPYC), summing to 6.2 min.", "r²SCAN+rVV10 single point, 10 runs: from 10 s (12 atoms, 121 k-points, cell with vacuum) to 1.7 min (24 atoms, 55 k-points, cell with vacuum) on 16 vCPUs (AMD EPYC), summing to 7.2 min.", "Together these used 4.7 vCPU-hours.", "These runs were for 5 cuts of its faces together."]}}